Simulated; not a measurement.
{"formula": "Ba2WO5", "space_group": "Pnma", "property": "Bader charges", "method": {"name": "r²SCAN, with Bader's analysis of the density", "program": "our DFT code", "known_error": "In our tests on over 100 crystals, our DFT code's and VASP's mean charges of an element differed by 0.01 e in the median, and by about 0.3 e at most, in perchlorates, where our DFT code's match a calculation with all the electrons."}, "notes": ["Sites are numbered by element in the order of the structure's list, and are given only where an element's atoms differ by 0.05 e or more.", "A Bader charge is not an oxidation state: in a salt it's usually smaller, and in an alloy it also counts how the atoms share the space.", "Our own script averages the atoms' charges, and gives any maximum of the density on a bond between two like atoms of a non-metal or metalloid to those atoms.", "The values leave out spin–orbit coupling.", "The remaining notes are on the crystal's structure and ground state.", "In a wide-gap oxide of Ti, V, Nb, Ta, Mo or W, the gap in r²SCAN is typically 0 to 15% below the measured edge of absorption, by our tests."], "values": {"mean_charges_e": {"Ba": 1.61, "W": 3.07, "O": -1.26}, "charges_of_unlike_sites_e": {"O1": -1.34, "O2": -1.31, "O3": -1.24, "O4": -1.21}, "mean_basin_volumes_Å3": {"Ba": 22.7, "W": 8.7, "O": 13.7}}, "structure": {"cell": {"a": 7.422, "b": 5.736, "c": 11.533}, "sites": [["Ba", "4c", 0.0218, 0.25, 0.2143], ["Ba", "4c", 0.3229, 0.25, 0.9158], ["W", "4c", 0.322, 0.25, 0.5657], ["O", "4a", 0, 0, 0], ["O", "4c", 0.2251, 0.25, 0.4092], ["O", "4c", 0.4734, 0.25, 0.6947], ["O", "8d", 0.1768, 0.0103, 0.6143]], "relaxed_in": "r²SCAN", "starting_structure": "a calculated one from the Materials Project"}, "ground_state": {"method": "r²SCAN", "program": "our DFT code", "energy_above_hull_meV_per_atom": 0, "magnetic_order": "none"}, "run_times": {"this_property": ["Our DFT code, r²SCAN single point with Bader charges (32 atoms, 80 k-points): 19 s on 16 vCPUs (AMD EPYC)."]}}